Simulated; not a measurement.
{"formula": "YNi2Al3", "space_group": "P6/mmm", "property": "dilute substitutional solute", "of": {"solute": "Pt"}, "method": {"name": "r²SCAN supercell, relaxed in a fixed cell and corrected for its strain", "program": "dft", "known_error": "In pure non-magnetic metals, plain r²SCAN missed 22 measured heats of solution by 0.13 eV on average and up to 0.5, 32 changes of volume by 0.6 Å³ and up to 3.8, with transition metals' the worst, and 18 bindings with a vacancy by 0.07 eV and up to 0.2, and all three heats at saturation were 0.3 to 0.7 eV too high; no compound was checked."}, "notes": ["One atom of Pt took the place of one of Ni or Al or Y in a supercell of 54 atoms that repeats every 9.8 Å, and the atoms were relaxed in the fixed cell. Each of five unlike sites was calculated.", "An element's sites are numbered in the order in which the structure lists them."], "structure": {"cell": {"a": 8.975, "c": 4.047}, "sites": [["Y", "1a", 0, 0, 0], ["Y", "2d", "1/3", "2/3", 0.5], ["Ni", "6l", 0.1809, 0.3618, 0], ["Al", "3f", 0.5, 0, 0], ["Al", "6k", 0.2971, 0, 0.5]], "relaxed_in": "r²SCAN", "starting_structure": "a calculated one from the Materials Project"}, "values": {"replaces": "Ni", "heat_of_solution_from_its_element_eV": -2.22, "chemical_potential_of_the_replaced_atom_for_that_heat_from_its_element_eV": -0.97, "heat_of_solution_at_saturation_eV": 0.31, "change_of_volume_Å3_per_solute_atom": 6.5}, "ground_state": {"method": "r²SCAN", "program": "dft", "energy_above_hull_meV_per_atom": 0, "magnetic_order": "none"}, "notes_on_the_results": {"notes": ["Its heat of solution on Ni is −2.22 eV, counted from fcc Pt (space group Fm-3m), so dissolving it gives off heat. That is for the growth of the host that favours the solute most, with a chemical potential, counted from the element at 0 K, of −0.97 eV for Ni, in equilibrium with solid YNiAl₃ from the Materials Project. The heat would be −1.83 eV on Al1, −1.72 eV on Al2, −0.05 eV on Y1 and 1.31 eV on Y2, in the growth that favours each. So those differences needn't be site preferences. The Pt prefers the site of Ni to that of Al1 by 0.89 eV where the host is grown poorest in Ni, the site of Al1 to that of Ni by 0.11 eV where it is poorest in Al, and the site of Ni to that of Al1 by 0.70 eV where it is poorest in Y. At saturation the heat on Ni is 0.31 eV, with chemical potentials, counted from the elements at 0 K, of −2.31 eV for Pt and −0.76 eV for Ni, in equilibrium with solid NiAl from the Materials Project and solid YPtAl₂ (structure by analogy). That heat depends on how stable solid YPtAl₂ really is, for which only a predicted structure was used. The higher the heat at saturation, the less dissolves.", "With the Pt on Ni, relaxing moves the nearest atoms: 6 Al by 0.06 Å outwards; 1 Y by 0.03 Å outwards; 2 Ni by 0.02 Å outwards. The Pt ends 0.06 Å off the site, and as nearest neighbours has 6 Al at 2.54 Å, 2 Ni at 2.86 Å and 1 Y at 2.91 Å. By the cell's stress and the host's bulk modulus, each atom of Pt would swell the crystal by 6.5 Å³, or 41% of a mean atom's volume. For the fixed cell's strain, 0.01 eV has been taken off its energy there. The Pt has next to no moment.", "On Al1 the Pt would change the volume by −0.8 Å³, and has 4 Ni at 2.60 Å and 4 Al at 2.63 Å. On Al2 it would change the volume by +0.0 Å³, and has 4 Al at 2.57 to 2.68 Å and 4 Ni at 2.59 Å. On Y1 it would change the volume by −10.1 Å³, ends 0.95 Å off the site, and has 6 Al at 2.83 Å, 6 Ni at 2.84 Å and 1 Y at 2.95 Å. On Y2 it would change the volume by −4.9 Å³, ends 0.94 Å off the site, and has 4 Al at 2.51 to 2.60 Å and 4 Ni at 2.88 Å.", "No site between the atoms was calculated. Each cell was relaxed again after the Pt had been pushed 0.3 Å off its place, so that no symmetry could hold it. That lowered the cell's energy by 0.91 eV for the lone Pt on Y1 and 0.45 eV for the lone Pt on Y2, and the results above are for those forms. A lower form may still have been missed. Zero-point motion and the entropy of vibrations are left out."]}, "run_times": {"this_property": ["Choice of a supercell: 3 s on 16 vCPUs (AMD EPYC).", "r²SCAN single point, 17 runs: from 20 s to 5.2 min (both of those: 54 atoms, 3×3×3 k-mesh, spin-polarised) on 16 vCPUs (AMD EPYC), summing to 28 min.", "r²SCAN relaxation in a fixed cell, 17 runs (54 atoms, 3×3×3 k-mesh): from 13 s (4 steps) to 1.8 min (7 steps) on 16 vCPUs (AMD EPYC), summing to 12 min.", "Together these used 11 vCPU-hours.", "Its runs, timed or not, include those on the perfect crystal, but not any shared ones behind its elements' energies and its competing phases."]}}